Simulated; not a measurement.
{"formula": "(C10H10N2I)(PF6)", "space_group": "C2/m", "property": "relaxed structure and formation energy", "method": {"name": "r²SCAN+rVV10", "program": "dft", "known_error": "On molecular and organic crystals with hydrogen in our tests, none with a Hubbard U, it put 14 formation energies 0.1 eV per atom below their measured enthalpies, and made volumes 5% too small, on average. Its competing phases and elements may have used any of our builds. Put on one zero, their energies agreed within 0.13 meV per atom in nine of ten, but about one magnetic run in fifty ended in another state."}, "notes": ["The values with spin–orbit coupling rest on a further run, with no atom moved. All the others leave it out.", "The hull is built from a list of measured and predicted phases of these elements, in the same method. Most of those were relaxed by a learned potential and then loosely by DFT, which in a few left the potential's cell as it was.", "The formation energy leaves out zero-point energy, which matters with so much hydrogen.", "The cohesive energy is relative to free atoms, and not to free molecules.", "An organic compound can lie far above the hull and still keep, since its bonds change only over high barriers.", "A label such as C1 counts that element's sites, in the structure's order.", "Our list of phases has no other structure of this formula, so none was compared.", "In a crystal of molecules, the gap in r²SCAN+rVV10 was typically 35 to 45% narrower than by G₀W₀ in our tests.", "With spin–orbit coupling a gap in r²SCAN+rVV10 is usually too narrow, so it needn't be nearer the real one than the gap without."], "structure": {"cell": {"a": 13.585, "b": 6.497, "c": 8.157, "beta": 105.55}, "sites": [["C", "4i", 0.17, 0, 0.4872], ["C", "4i", 0.1675, 0, 0.6565], ["C", "4i", 0.2636, 0, 0.4507], ["C", "4i", 0.2588, 0, 0.784], ["C", "4i", 0.3501, 0, 0.7391], ["H", "4i", 0.101, 0, 0.3835], ["H", "4i", 0.0956, 0, 0.6895], ["H", "4i", 0.2701, 0, 0.3213], ["H", "4i", 0.2596, 0, 0.9171], ["H", "4i", 0.4236, 0, 0.8322], ["P", "2a", 0, 0, 0], ["N", "4i", 0.3511, 0, 0.5754], ["I", "2d", 0, 0.5, 0.5], ["F", "4i", 0.1219, 0, 0.0883], ["F", "8j", 0.0153, 0.176, 0.8686]], "relaxed_in": "r²SCAN+rVV10", "before_relaxation": {"source": "a measured one from the Crystallography Open Database", "space_group": "C2/m", "cell": {"a": 13.683, "b": 6.749, "c": 8.404, "beta": 106.04}, "sites": [["C", "4i", 0.1728, 0, 0.4969], ["C", "4i", 0.1735, 0, 0.6612], ["C", "4i", 0.2638, 0, 0.4575], ["C", "4i", 0.2655, 0, 0.7827], ["C", "4i", 0.3549, 0, 0.7359], ["H", "4i", 0.1103, 0, 0.4121], ["H", "4i", 0.1114, 0, 0.6909], ["H", "4i", 0.2636, 0, 0.3444], ["H", "4i", 0.2673, 0, 0.8965], ["H", "4i", 0.4184, 0, 0.8185], ["P", "2a", 0, 0, 0], ["N", "4i", 0.3531, 0, 0.5753], ["I", "2d", 0, 0.5, 0.5], ["F", "4i", 0.119, 0, 0.0832], ["F", "8j", 0.0156, 0.1653, 0.8748]]}}, "values": {"formation_energy_eV_per_atom": -0.696, "energy_above_hull_meV_per_atom": 203, "cohesive_energy_eV_per_atom": 4.71, "band_gap_eV": 3.8, "gap_is_direct": true, "least_direct_gap_eV": 3.8, "density_g_per_cm3": 2.06, "volume_Å3_per_atom": 11.56, "magnetic_order": "none", "formation_energy_with_spin_orbit_eV_per_atom": -0.696, "band_gap_with_spin_orbit_eV": 3.69, "least_direct_gap_with_spin_orbit_eV": 3.69, "dimensions_of_bonding": 0, "is_polar": false, "nearest_neighbours_Å": {"C–H": 1.08, "C–N": 1.34, "P–F": 1.62, "N–I": 2.27}, "neighbours": {"C1, C2 and C4": "1 H at 1.08 Å and 2 C at 1.38 to 1.39 Å (C–C–C 119°)", "C3 and C5": "1 H at 1.08 Å, 1 N at 1.34 Å and 1 C at 1.38 to 1.39 Å (N–C–C 121°)", "H1, H2, H3, H4 and H5": "1 C at 1.08 Å", "P": "6 F at 1.62 Å", "N": "2 C at 1.34 Å (121° apart) and 1 I at 2.27 Å", "I": "2 N at 2.27 Å (180° apart)", "F1 and F2": "1 P at 1.62 Å"}, "lowest_mixture_of_other_formulas": [{"formula": "PNH3F5", "space_group": "P2_1/c", "share_of_atoms": 0.333, "formation_energy_eV_per_atom": -1.989, "structure_is_from": "the Materials Project"}, {"formula": "C", "share_of_atoms": 0.315}, {"formula": "NH4I", "space_group": "P4/nmm", "share_of_atoms": 0.125, "formation_energy_eV_per_atom": -0.499, "structure_is_from": "the Materials Project"}, {"formula": "NH4(HF)3F", "space_group": "R3c", "share_of_atoms": 0.1, "formation_energy_eV_per_atom": -1.365, "structure_is_from": "the Materials Project"}, {"formula": "CH4", "space_group": "I-43m", "share_of_atoms": 0.094, "formation_energy_eV_per_atom": -0.258, "structure_is_from": "the Materials Project"}, {"formula": "NH4I3", "space_group": "Pnma", "share_of_atoms": 0.033, "formation_energy_eV_per_atom": -0.387, "structure_is_from": "the Materials Project"}], "energy_above_that_mixture_meV_per_atom": 203}, "measured": ["Measured at 170 K: a = 13.683 Å, b = 6.749 Å, c = 8.404 Å and β = 106.04° (Bedin et al., Chem. Sci., 2015; COD 1519368). The relaxed volume is 7.0% smaller. In the measured cell, the relaxed fractional coordinates put every atom but H within 0.10 Å of its measured place, and every H within 0.24 Å. A measured place of H is often rough, above all where it was found with X-rays, which hardly see H and put it too near the atom that it is bonded to. One P atom's 6 nearest F in the measured crystal lie at a mean of 1.59 Å, and in the relaxed one the same atoms lie at a mean of 1.62 Å. Either the calculation or the measurement may be at fault, since published coordinates are often much less sure than the cell.", "Measured: volume 12.15 Å³/atom (100 K, diffraction).", "Measured: volume 12.43 Å³/atom (170 K, diffraction)."], "notes_on_the_results": {"notes": ["DFT reaches this structure both by itself and after a learned potential has taken the relaxation's first steps. No distortion of lower symmetry was looked for, except any that an order of spins or orbitals brings, so the crystal may be unstable against one.", "Its volume ends 7% smaller than in the measured structure from which it began. The calculation leaves out thermal and zero-point expansion.", "The strongest bonds, judged by their lengths, form separate C₁₀H₁₀N₂I and PF₆ groups, and the shortest contact between those is H–F at 2.34 Å. Between atoms other than H it is C–F at 3.05 Å.", "The formation energy is relative to graphite, H₂ molecules, black P (measured enthalpies usually start from red P or else from white P, which lies higher), N₂ molecules, solid I₂ and F₂ molecules.", "No moments survive from a start with parallel spins.", "The band gap is direct, at the zone-boundary point k = (0, 0, 0.5). Here k is in the reciprocal axes of the conventional cell."]}, "run_times": {"relaxation_and_ground_state": ["The learned potential PET-MAD, first guess at the structure, which DFT may not use (30 atoms): 22 s on 4 vCPUs (AMD EPYC).", "r²SCAN+rVV10 single point, 2 runs (30 atoms, 30 k-points, spin-polarised): 10 to 11 s each on 16 vCPUs (AMD EPYC).", "r²SCAN+rVV10 single point (30 atoms, 3×3×3 k-mesh): 13 s on 4 vCPUs (AMD EPYC).", "r²SCAN+rVV10 relaxation, 5 runs (30 atoms): from 10 s (30 k-points, 2 steps) to 20 s (30 k-points, 11 steps) on 16 vCPUs (AMD EPYC), summing to 67 s.", "r²SCAN+rVV10 single point with band energies, 2 runs (30 atoms, 30 k-points): 10 s (bands at 22 k-points) and 14 s (bands at 78 k-points) on 16 vCPUs (AMD EPYC).", "r²SCAN+rVV10+SOC single point with band energies, 2 runs (30 atoms, 3×3×3 k-mesh): 14 s (bands at 9 k-points) and 17 s (with a search for the band edges over many further k-points) on 16 vCPUs (AMD EPYC).", "Together these used 40 vCPU-minutes."]}}